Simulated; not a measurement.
{"formula": "BiI3", "space_group": "R-3", "property": "point defect", "of": {"defect": "Sn on Bi's site"}, "method": {"name": "HSE06 supercell at one k-point, with the atoms held where r²SCAN+rVV10 left them after a search in PBEsol, and corrected for its size", "program": "VASP 6.6.1, with our DFT code for the band gap and the permittivities, and pydefect 0.10.1 for the correction", "known_error": "Twenty donors' levels were 0.13 eV from measured ones on average, but the eight deeper than 0.1 eV were 0.3 off and the worst 1.2; it binds localised holes less deeply than our study in r²SCAN, by up to 2 eV in the widest gaps."}, "notes": ["Charges from +1 to −1 were calculated, in a supercell of 48 atoms whose images lie 13.5 Å apart. There, at one mean-value k-point, away from Γ, VASP relaxed nine defect structures with PBEsol, and then, with r²SCAN+rVV10, the best at each charge that the defect held. A relaxation stops, often at its first step in the second functional, once it is predicted to gain under 4 meV more in the first or 8 meV in the second, and that gain is counted. One that runs out of steps may have up to 50 meV left. The size correction (after Kumagai and Oba) uses a static permittivity of 6.1 to 16.1 by axis.", "Only the nearest neighbours are listed, so longer bonds may be left out.", "The remaining notes are on the crystal's structure and ground state.", "Without spin–orbit coupling, the gap in r²SCAN+rVV10 of a compound of Pb, Bi or Po can be far wider than the real one, as it is in PbTe and Bi₂Te₃.", "With spin–orbit coupling a gap in r²SCAN+rVV10 is usually too narrow, so it needn't be nearer the real one than the gap without."], "caution": "Some of these results are doubtful; see the notes after them.", "structure": {"cell": {"a": 7.55, "c": 20.871}, "sites": [["Bi", "6c", 0, 0, 0.1666], ["I", "18f", 0.0033, 0.3353, 0.9198]], "relaxed_in": "r²SCAN+rVV10", "starting_structure": "a measured one from the Crystallography Open Database"}, "values": {"host_band_gap_eV": 3.08, "stable_charges": [1, 0, -1], "transition_levels": [{"charges": "+1/0", "above_valence_band_eV": 1.13, "below_conduction_band_eV": 1.96}, {"charges": "0/-1", "above_valence_band_eV": 1.22, "below_conduction_band_eV": 1.86}]}, "ground_state": {"method": "r²SCAN+rVV10", "program": "our DFT code", "energy_above_hull_meV_per_atom": 0, "magnetic_order": "none"}, "notes_on_the_results": {"notes": ["VASP then ran HSE06 on four of the defect's structures and on the perfect cell, with the atoms held. Those are the states that were stable in r²SCAN or might become so, and the hybrid hasn't tested any other charge. The valence-band top is the perfect cell's highest level, moved by r²SCAN's step from its k-point to the true top, and the gap of 3.1 eV is HSE06's by our DFT code. These values leave out spin–orbit coupling, which narrows the ground state's gap by 1.22 eV.", "As the Fermi level rises through the gap, the defect's charge goes from +1 to 0, then −1. (+1/0) lies 1.13 eV above the valence-band top and 1.96 eV below the conduction-band bottom. (0/−1) lies 1.22 eV above the valence-band top and 1.86 eV below the conduction-band bottom.", "Counting from the valence-band top, the study from r²SCAN+rVV10's energies, in the same gap, has (+1/0) unsettled at 0.89 eV; (0/−1) at 1.36 eV. That study's energy at a charge of 0 isn't plain r²SCAN's, whose self-interaction tends to spread a carrier. The trapped hole's energy is taken from its orbital, as calculated in the same structure without that carrier.", "At a charge of −1, it has 6 I at 3.13 to 3.17 Å, where Bi had 6 I at 3.09 Å. At a charge of 0, with one unpaired electron and 32% of the atoms' spin on one Sn, it has 6 I at 3.00 to 3.04 Å, where Bi had 6 I at 3.09 Å. At a charge of +1, it has 6 I at 2.91 Å, where Bi had 6 I at 3.09 Å.", "With self-interaction taken out, the study in r²SCAN traps a hole 1.36 eV from the valence-band top, at a charge of 0. Methods can differ by half an eV or more on such a carrier, even on one structure.", "The charge 0 is stable by only 0.05 eV, which is within this method's error, so it may not be stable at all. In such a compound of Bi, HSE06's gap may be too wide as well as too narrow, and the levels' depths err with it."]}, "run_times": {"this_property": ["Our DFT code, r²SCAN single point, 2 runs (8 atoms): 5 s (3×3×3 k-mesh) and 10 s (5×5×5 k-mesh) on 4 vCPUs (AMD EPYC).", "Our DFT code, r²SCAN single point with band energies, 3 runs (8 atoms, 3×3×3 k-mesh): from 9 s (bands at 25 k-points) to 12 s (bands at 52 k-points) on 4 vCPUs (AMD EPYC), summing to 32 s.", "Our DFT code, HSE06 single point with band energies (8 atoms, 3×3×3 k-mesh, bands at 4 k-points): 55 s on 16 vCPUs (AMD EPYC).", "Our DFT code, r²SCAN single point with band energies (8 atoms, 4×4×4 k-mesh, bands at 4 k-points): 13 s on 4 vCPUs (AMD EPYC).", "Our DFT code, r²SCAN DFPT Γ-point phonons, permittivity and Born charges with their ground state (8 atoms, 4×4×4 k-mesh, further k-points of its own for the field's response): 80 s on 4 vCPUs (AMD EPYC 9R45).", "pydefect, finite-size charge corrections, 17 runs: 2 to 4 s each on 4 vCPUs, summing to 42 s.", "Its runs, timed or not, include those on the perfect crystal, and the semilocal search for the defect's structures."]}}